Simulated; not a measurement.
{"formula": "Pd8InGe2", "space_group": "Immm", "property": "Bader charges", "method": {"name": "r²SCAN, with Bader's analysis of the density", "program": "our DFT code", "known_error": "In our tests on over 100 crystals, our DFT code's and VASP's mean charges of an element differed by 0.01 e in the median, and by about 0.3 e at most, in perchlorates, where our DFT code's match a calculation with all the electrons."}, "notes": ["A Bader charge is not an oxidation state: in a salt it's usually smaller, and in an alloy it also counts how the atoms share the space.", "Our own script averages the atoms' charges, and gives any maximum of the density on a bond between two like atoms of a non-metal or metalloid to those atoms.", "Electrons between the atoms, as in an electride, count as an atom's unless the density has a maximum there."], "structure": {"cell": {"a": 3.999, "b": 7.031, "c": 12.185}, "sites": [["Pd", "4g", 0, 0.3034, 0], ["Pd", "4i", 0, 0, 0.1494], ["Pd", "8l", 0, 0.2204, 0.3343], ["In", "2b", 0, 0.5, 0.5], ["Ge", "4j", 0.5, 0, 0.3196]], "relaxed_in": "r²SCAN", "starting_structure": "a calculated one from the Alexandria database"}, "values": {"mean_charges_e": {"Pd": -0.22, "In": 0.84, "Ge": 0.48}, "mean_basin_volumes_Å3": {"Pd": 16.3, "In": 14.4, "Ge": 13.1}}, "ground_state": {"method": "r²SCAN", "program": "our DFT code", "energy_above_hull_meV_per_atom": 33, "magnetic_order": "none"}, "run_times": {"this_property": ["Our DFT code, r²SCAN single point with Bader charges (11 atoms, 540 k-points): 37 s on 4 vCPUs (AMD EPYC)."]}}